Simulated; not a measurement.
{"formula": "La5Ti2O12", "space_group": "C2/m", "property": "band gap", "method": {"name": "HSE06, without phonons or spin–orbit coupling", "program": "dft"}, "notes": ["HSE06 exaggerates a metal's splitting of the spins, and can make a half-metal of one that really has no such gap, or no moments.", "The calculation keeps the crystal's symmetry, so it could miss a gap that needs orbitals or charges to order, or atoms to pair.", "The remaining notes are on the crystal's structure and ground state.", "Without a U, r²SCAN can turn an insulating oxide or halide with moments into a metal.", "r²SCAN can give a metal moments that are too large, or that the real one lacks, and can choose the wrong order."], "caution": "Some of these results are doubtful; see the notes after them.", "structure": {"cell": {"a": 12.854, "b": 6.072, "c": 7.733, "beta": 107.28}, "sites": [["La", "2a", 0, 0, 0], ["La", "4i", 0.3053, 0, 0.6607], ["La", "4i", 0.3105, 0, 0.1464], ["Ti", "4h", 0, 0.2366, 0.5], ["O", "4i", 0.0016, 0, 0.6699], ["O", "4i", 0.4983, 0, 0.6699], ["O", "8j", 0.1554, 0.2482, 0.0789], ["O", "8j", 0.1567, 0.2636, 0.5775]], "relaxed_in": "r²SCAN", "starting_structure": "a calculated one from the Alexandria database"}, "values": {"band_gap_eV": 0.0, "gap_of_one_spin_eV": 4.56, "sizes_of_the_largest_moments_within_atomic_spheres_μB": {"O": 0.17}}, "ground_state": {"method": "r²SCAN", "program": "dft", "energy_above_hull_meV_per_atom": 72, "band_gap_eV": 0.0, "magnetic_order": "ferromagnetic", "kind_of_order_is_decided_in_this_method": false}, "notes_on_the_results": {"notes": ["The bands touch, cross or nearly do, so any gap is under 0.05 eV.", "The band edges aren't followed once the gap has closed, so how far the bands overlap or have crossed is unknown.", "It is a half-metal in HSE06: the majority spin has a gap of 4.56 eV, with the Fermi level about 0.3 eV above the gap's lower edge.", "In r²SCAN it is a half-metal too.", "The remaining notes are on the crystal's structure and ground state.", "The magnetic order is undecided, since the lowest states are too close to rank with confidence."], "on_the_method": {"known_error": "In our tests HSE06 and r²SCAN disagreed on which magnets are half-metals, as on Co₂MnSi and Co₂FeSi, and we have no test of one spin's gap against measurement."}}, "run_times": {"this_property": ["HSE06 single point with band energies (19 atoms, 75 k-points, bands at 11 k-points, spin-polarised): 17 min on 16 vCPUs (AMD EPYC).", "PBEsol+U single point (19 atoms, 15 k-points, spin-polarised): 19 s on 4 vCPUs (Intel Xeon).", "HSE06 single point (19 atoms, 75 k-points, spin-polarised): 8.6 min on 16 vCPUs (AMD EPYC).", "Together these used 6.8 vCPU-hours."]}}